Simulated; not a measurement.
{"formula": "LiTi2O4", "space_group": "Fd-3m", "property": "relaxed structure and ground state", "method": {"name": "vdW-DF3-opt2", "program": "VASP 6.6.1", "in_general": "The crystal is relaxed with density functional theory in VASP, a plane-wave PAW code, using vdW-DF3-opt2, a nonlocal van der Waals functional, with spin. DFT starts from a learned potential's guess (PET-MAD or PET-OMat) where that lies near the starting structure, and from the starting structure too where the guess goes far. A few collinear magnetic orders are tried wherever a moment survives, and the relaxation keeps the starting symmetry unless such an order lowers it. All this is at 0 K, for perfectly ordered crystals, without zero-point energy, spin–orbit coupling or a Hubbard U. VASP gives the energies, forces and stresses, and our own optimiser moves the atoms and the cell, with the stress corrected for the finite cutoff."}, "values": {"volume_Å3_per_atom": 10.5, "density_g_per_cm3": 3.76, "formation_energy_eV_per_atom": -3.065, "band_gap_eV": 0.0, "magnetic_order": "none"}, "structure": {"origin_choice": 2, "cell": {"a": 8.378}, "sites": [["Li", "8a", 0.125, 0.125, 0.125], ["Ti", "16d", 0.5, 0.5, 0.5], ["O", "32e", 0.262, 0.262, 0.262]], "relaxed_in": "vdW-DF3-opt2", "starting_structure": "a measured one from the Crystallography Open Database", "before_relaxation": {"space_group": "Fd-3m", "origin_choice": 2, "cell": {"a": 8.391}, "sites": [["Li", "8a", 0.125, 0.125, 0.125], ["Ti", "16d", 0.5, 0.5, 0.5], ["O", "32e", 0.265, 0.265, 0.265]]}}, "measured": ["Measured at an unlisted temperature: a = 8.391 Å (Deschanvres et al., Materials Research Bulletin, 1971; COD 1001100). The relaxed volume is 0.5% smaller. In the measured cell, the relaxed fractional coordinates put every atom within 0.05 Å of its measured place."], "notes_on_the_results": {"notes": ["Relaxed LiTi₂O₄: space group Fd-3m, 14 atoms in the primitive cell, 10.50 Å³ per atom, 3.76 g/cm³", "Neighbours: Li has 4 O at 1.99 Å [LiO₄ tetrahedron]. Ti has 6 O at 2.00 Å [TiO₆ octahedron, angles 84 to 96°]. O has 1 Li at 1.99 Å and 3 Ti at 2.00 Å. The shortest Ti–Ti distance is 2.96 Å, Li–Ti 3.47 Å and Li–Li 3.63 Å.", "Formation energy: −3.065 eV per atom, from bcc Li (space group Im-3m), ω-Ti (space group P6/mmm; vdW-DF3-opt2 puts this form 12 meV per atom lower than hcp Ti) and O₂ molecules.", "Magnetism: no moments. No lower state came from starting with parallel or opposed spins.", "Band gap (vdW-DF3-opt2): none, so it is a metal. The density of states at the Fermi level, averaged over about 0.1 eV, is 0.44 per eV per atom."]}, "run_times": {"this_calculation": ["VASP, vdW-DF3-opt2 single point, 6 runs (14 atoms): from 39 s (5×5×5 k-mesh, light settings) to 1.8 min (3×3×3 k-mesh, spin-polarised, light settings) on 16 vCPUs, summing to 7.3 min.", "VASP, vdW-DF3-opt2 single point, 2 runs (28 atoms, 64 k-points, spin-polarised, light settings): 2.5 to 2.6 min each on 32 vCPUs.", "The learned potential PET-OMat, finite-difference Hessian to precondition DFT's relaxation (14 atoms): 9 s on 4 vCPUs (AMD EPYC).", "VASP, vdW-DF3-opt2 relaxation (14 atoms, 5×5×5 k-mesh, 3 steps): 2.6 min on 16 vCPUs (AMD EPYC).", "VASP, vdW-DF3-opt2 single point with band energies (14 atoms, 7×7×7 k-mesh, bands at 47 k-points): 2.2 min on 16 vCPUs (AMD EPYC).", "Together these used 5.9 vCPU-hours."]}}